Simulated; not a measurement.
{"series": "Core levels after adsorption of Si(OEt)4 on monoclinic HfO₂(-111)", "what_changes": "how the surface is ended", "about": "These values are gathered from the members' own records, and the series may have further members that aren't given here. A pair of members is compared in the methods that have both. The methods disagree on it if two put it in opposite orders, each by more than any stated margin, and it's otherwise too close to tell if one is within that margin. Signs are counted likewise. A percentage is null where the mean size is within the margin. Agreement between methods doesn't show that they're right.", "quantities": [{"quantity": "Si 2p3/2 binding energy from the clean face's vacuum level, in eV", "methods_and_checks": ["Plane-wave PAW DFT in VASP 6.6.1, as the difference of total energies with and without a core hole, corrected on a surface for the hole's periodic images. Each functional takes the same structure, which r²SCAN+rVV10 in our DFT code relaxed, mostly from a learned potential's proposal. Each element's binding energies are tied to one measured line, so the functionals' agreement on their size shows little, and it's their changes between members that test them. The runs have a frozen core, and on our test molecules r²SCAN's 2p shifts of Al, Si, P and S were on average 6 to 7% larger than all-electron PySCF's, by up to 0.6 eV, and some metals' were off by as large a share or more. A small shift whose initial- and final-state parts nearly cancel can be off by a larger one. A member with unlike atoms of an element gives the sort that its note names. Unless the quantity names an element, that atom can be of another element from one member to the next, as the one that binds comes first. Outside metals each face has its own zero, its vacuum level, so a change of binding energy between faces includes that of their potentials, and spectra wouldn't show it as it stands. Members can differ in their site and coverage, and their own records have the known errors."], "members": [{"member": "bare monoclinic HfO₂(-111)", "note": "2p3/2 of Si in Si(OEt)4, bonded to 4 O, and to O of the surface; its sort is unchecked against measurements", "r²SCAN": 108.27, "HSE06": 108.33, "PBEsol": 108.03}, {"member": "fluorinated monoclinic HfO₂(-111), with 18.3 F per nm²", "note": "2p3/2 of Si in Si(OEt)4, bonded to 4 O; its sort is unchecked against measurements", "r²SCAN": 109.71, "HSE06": 109.83, "PBEsol": 109.47}, {"member": "hydroxylated monoclinic HfO₂(-111), with 2.3 terminal OH and 2.3 bridging OH per nm²", "note": "2p3/2 of Si in Si(OEt)4, bonded to 4 O, and to 2 O of the surface; its sort is unchecked against measurements", "r²SCAN": 107.44, "HSE06": 107.48, "PBEsol": 107.19}], "agreement": {"margin": 0.1, "all methods": {"on_each_member's_sign": {"agree": 3, "disagree": 0}, "on_each_pair's_order": {"agree": 3, "disagree": 0}}, "HSE06 against r²SCAN": {"on_each_member's_sign": {"agree": 3, "disagree": 0}, "on_each_pair's_order": {"agree": 3, "disagree": 0}, "mean_difference": 0.0733, "mean_absolute_difference_as_percent_of_the_mean_size": 0.1, "mean_absolute_difference_in_changes_between_members_as_percent_of_their_mean_size": 3.5}, "PBEsol against r²SCAN": {"on_each_member's_sign": {"agree": 3, "disagree": 0}, "on_each_pair's_order": {"agree": 3, "disagree": 0}, "mean_difference": -0.243, "mean_absolute_difference_as_percent_of_the_mean_size": 0.2, "mean_absolute_difference_in_changes_between_members_as_percent_of_their_mean_size": 0.4}}}, {"quantity": "shift from free Si(OEt)4's Si bonded to 4 O, in eV", "methods_and_checks": ["Plane-wave PAW DFT in VASP 6.6.1, as the difference of total energies with and without a core hole, corrected on a surface for the hole's periodic images. Each functional takes the same structure, which r²SCAN+rVV10 in our DFT code relaxed, mostly from a learned potential's proposal. Each element's binding energies are tied to one measured line, so the functionals' agreement on their size shows little, and it's their changes between members that test them. The runs have a frozen core, and on our test molecules r²SCAN's 2p shifts of Al, Si, P and S were on average 6 to 7% larger than all-electron PySCF's, by up to 0.6 eV, and some metals' were off by as large a share or more. A small shift whose initial- and final-state parts nearly cancel can be off by a larger one. A member with unlike atoms of an element gives the sort that its note names. Unless the quantity names an element, that atom can be of another element from one member to the next, as the one that binds comes first. Outside metals each face has its own zero, its vacuum level, so a change of binding energy between faces includes that of their potentials, and spectra wouldn't show it as it stands. Members can differ in their site and coverage, and their own records have the known errors."], "members": [{"member": "bare monoclinic HfO₂(-111)", "note": "2p3/2 of Si in Si(OEt)4, bonded to 4 O, and to O of the surface; counted from free Si(OEt)4's Si bonded to 4 O; its sort is unchecked against measurements", "r²SCAN": 0.77, "HSE06": 0.78, "PBEsol": 0.67}, {"member": "fluorinated monoclinic HfO₂(-111), with 18.3 F per nm²", "note": "2p3/2 of Si in Si(OEt)4, bonded to 4 O; counted from free Si(OEt)4's Si bonded to 4 O; its sort is unchecked against measurements", "r²SCAN": 2.21, "HSE06": 2.28, "PBEsol": 2.11}, {"member": "hydroxylated monoclinic HfO₂(-111), with 2.3 terminal OH and 2.3 bridging OH per nm²", "note": "2p3/2 of Si in Si(OEt)4, bonded to 4 O, and to 2 O of the surface; counted from free Si(OEt)4's Si bonded to 4 O; its sort is unchecked against measurements", "r²SCAN": -0.06, "HSE06": -0.07, "PBEsol": -0.17}], "agreement": {"margin": 0.1, "all methods": {"on_each_member's_sign": {"agree": 2, "disagree": 0, "too_close_to_tell": 1}, "on_each_pair's_order": {"agree": 3, "disagree": 0}}, "HSE06 against r²SCAN": {"on_each_member's_sign": {"agree": 2, "disagree": 0, "too_close_to_tell": 1}, "on_each_pair's_order": {"agree": 3, "disagree": 0}, "mean_difference": 0.0233, "mean_absolute_difference_as_percent_of_the_mean_size": 3.0, "mean_absolute_difference_in_changes_between_members_as_percent_of_their_mean_size": 3.5}, "PBEsol against r²SCAN": {"on_each_member's_sign": {"agree": 2, "disagree": 0, "too_close_to_tell": 1}, "on_each_pair's_order": {"agree": 3, "disagree": 0}, "mean_difference": -0.103, "mean_absolute_difference_as_percent_of_the_mean_size": 10.2, "mean_absolute_difference_in_changes_between_members_as_percent_of_their_mean_size": 0.4}}}, {"quantity": "O 1s binding energy from the clean face's vacuum level, in eV", "methods_and_checks": ["Plane-wave PAW DFT in VASP 6.6.1, as the difference of total energies with and without a core hole, corrected on a surface for the hole's periodic images. Each functional takes the same structure, which r²SCAN+rVV10 in our DFT code relaxed, mostly from a learned potential's proposal. Each element's binding energies are tied to one measured line, so the functionals' agreement on their size shows little, and it's their changes between members that test them. The runs have a frozen core, and on our test molecules r²SCAN's 2p shifts of Al, Si, P and S were on average 6 to 7% larger than all-electron PySCF's, by up to 0.6 eV, and some metals' were off by as large a share or more. A small shift whose initial- and final-state parts nearly cancel can be off by a larger one. A member with unlike atoms of an element gives the sort that its note names. Unless the quantity names an element, that atom can be of another element from one member to the next, as the one that binds comes first. Outside metals each face has its own zero, its vacuum level, so a change of binding energy between faces includes that of their potentials, and spectra wouldn't show it as it stands. Members can differ in their site and coverage, and their own records have the known errors."], "members": [{"member": "bare monoclinic HfO₂(-111)", "note": "1s of O in Si(OEt)4, bonded to C and Si, and to Hf of the surface; its sort is unchecked against measurements", "r²SCAN": 537.83, "HSE06": 537.82, "PBEsol": 537.89}, {"member": "fluorinated monoclinic HfO₂(-111), with 18.3 F per nm²", "note": "1s of O in Si(OEt)4, bonded to C and Si, and to Hf of the surface; its sort is unchecked against measurements", "r²SCAN": 539.97, "HSE06": 540.04, "PBEsol": 539.97}, {"member": "hydroxylated monoclinic HfO₂(-111), with 2.3 terminal OH and 2.3 bridging OH per nm²", "note": "1s of O in Si(OEt)4, bonded to C and Si, and to Hf of the surface; its sort is unchecked against measurements", "r²SCAN": 536.75, "HSE06": 536.73, "PBEsol": 536.84}], "agreement": {"margin": 0.1, "all methods": {"on_each_member's_sign": {"agree": 3, "disagree": 0}, "on_each_pair's_order": {"agree": 3, "disagree": 0}}, "HSE06 against r²SCAN": {"on_each_member's_sign": {"agree": 3, "disagree": 0}, "on_each_pair's_order": {"agree": 3, "disagree": 0}, "mean_difference": 0.0133, "mean_absolute_difference_as_percent_of_the_mean_size": 0.0, "mean_absolute_difference_in_changes_between_members_as_percent_of_their_mean_size": 2.8}, "PBEsol against r²SCAN": {"on_each_member's_sign": {"agree": 3, "disagree": 0}, "on_each_pair's_order": {"agree": 3, "disagree": 0}, "mean_difference": 0.05, "mean_absolute_difference_as_percent_of_the_mean_size": 0.0, "mean_absolute_difference_in_changes_between_members_as_percent_of_their_mean_size": 2.8}}}, {"quantity": "shift from free Si(OEt)4's O bonded to C and Si, in eV", "methods_and_checks": ["Plane-wave PAW DFT in VASP 6.6.1, as the difference of total energies with and without a core hole, corrected on a surface for the hole's periodic images. Each functional takes the same structure, which r²SCAN+rVV10 in our DFT code relaxed, mostly from a learned potential's proposal. Each element's binding energies are tied to one measured line, so the functionals' agreement on their size shows little, and it's their changes between members that test them. The runs have a frozen core, and on our test molecules r²SCAN's 2p shifts of Al, Si, P and S were on average 6 to 7% larger than all-electron PySCF's, by up to 0.6 eV, and some metals' were off by as large a share or more. A small shift whose initial- and final-state parts nearly cancel can be off by a larger one. A member with unlike atoms of an element gives the sort that its note names. Unless the quantity names an element, that atom can be of another element from one member to the next, as the one that binds comes first. Outside metals each face has its own zero, its vacuum level, so a change of binding energy between faces includes that of their potentials, and spectra wouldn't show it as it stands. Members can differ in their site and coverage, and their own records have the known errors."], "members": [{"member": "bare monoclinic HfO₂(-111)", "note": "1s of O in Si(OEt)4, bonded to C and Si, and to Hf of the surface; counted from free Si(OEt)4's O bonded to C and Si; its sort is unchecked against measurements", "r²SCAN": 0.27, "HSE06": 0.28, "PBEsol": 0.23}, {"member": "fluorinated monoclinic HfO₂(-111), with 18.3 F per nm²", "note": "1s of O in Si(OEt)4, bonded to C and Si, and to Hf of the surface; counted from free Si(OEt)4's O bonded to C and Si; its sort is unchecked against measurements", "r²SCAN": 2.42, "HSE06": 2.5, "PBEsol": 2.31}, {"member": "hydroxylated monoclinic HfO₂(-111), with 2.3 terminal OH and 2.3 bridging OH per nm²", "note": "1s of O in Si(OEt)4, bonded to C and Si, and to Hf of the surface; counted from free Si(OEt)4's O bonded to C and Si; its sort is unchecked against measurements", "r²SCAN": -0.81, "HSE06": -0.81, "PBEsol": -0.82}], "agreement": {"margin": 0.1, "all methods": {"on_each_member's_sign": {"agree": 3, "disagree": 0}, "on_each_pair's_order": {"agree": 3, "disagree": 0}}, "HSE06 against r²SCAN": {"on_each_member's_sign": {"agree": 3, "disagree": 0}, "on_each_pair's_order": {"agree": 3, "disagree": 0}, "mean_difference": 0.03, "mean_absolute_difference_as_percent_of_the_mean_size": 2.6, "mean_absolute_difference_in_changes_between_members_as_percent_of_their_mean_size": 2.5}, "PBEsol against r²SCAN": {"on_each_member's_sign": {"agree": 3, "disagree": 0}, "on_each_pair's_order": {"agree": 3, "disagree": 0}, "mean_difference": -0.0533, "mean_absolute_difference_as_percent_of_the_mean_size": 4.6, "mean_absolute_difference_in_changes_between_members_as_percent_of_their_mean_size": 3.1}}}, {"quantity": "C 1s binding energy from the clean face's vacuum level, in eV", "methods_and_checks": ["Plane-wave PAW DFT in VASP 6.6.1, as the difference of total energies with and without a core hole, corrected on a surface for the hole's periodic images. Each functional takes the same structure, which r²SCAN+rVV10 in our DFT code relaxed, mostly from a learned potential's proposal. Each element's binding energies are tied to one measured line, so the functionals' agreement on their size shows little, and it's their changes between members that test them. The runs have a frozen core, and on our test molecules r²SCAN's 2p shifts of Al, Si, P and S were on average 6 to 7% larger than all-electron PySCF's, by up to 0.6 eV, and some metals' were off by as large a share or more. A small shift whose initial- and final-state parts nearly cancel can be off by a larger one. A member with unlike atoms of an element gives the sort that its note names. Unless the quantity names an element, that atom can be of another element from one member to the next, as the one that binds comes first. Outside metals each face has its own zero, its vacuum level, so a change of binding energy between faces includes that of their potentials, and spectra wouldn't show it as it stands. Members can differ in their site and coverage, and their own records have the known errors."], "members": [{"member": "bare monoclinic HfO₂(-111)", "note": "1s of C in Si(OEt)4, bonded to 2 H, O and C; its sort is unchecked against measurements", "r²SCAN": 291.84, "HSE06": 291.9, "PBEsol": 291.79}, {"member": "fluorinated monoclinic HfO₂(-111), with 18.3 F per nm²", "note": "1s of C in Si(OEt)4, bonded to 2 H, O and C; the mean of 1 at 292.88 and 3 at 293.49 in r²SCAN; its sort is unchecked against measurements", "r²SCAN": 293.33, "HSE06": 293.45, "PBEsol": 293.23}, {"member": "hydroxylated monoclinic HfO₂(-111), with 2.3 terminal OH and 2.3 bridging OH per nm²", "note": "1s of C in Si(OEt)4, bonded to 2 H, O and C; its sort is unchecked against measurements", "r²SCAN": 291.33, "HSE06": 291.38, "PBEsol": 291.31}], "agreement": {"margin": 0.1, "all methods": {"on_each_member's_sign": {"agree": 3, "disagree": 0}, "on_each_pair's_order": {"agree": 3, "disagree": 0}}, "HSE06 against r²SCAN": {"on_each_member's_sign": {"agree": 3, "disagree": 0}, "on_each_pair's_order": {"agree": 3, "disagree": 0}, "mean_difference": 0.0767, "mean_absolute_difference_as_percent_of_the_mean_size": 0.0, "mean_absolute_difference_in_changes_between_members_as_percent_of_their_mean_size": 3.5}, "PBEsol against r²SCAN": {"on_each_member's_sign": {"agree": 3, "disagree": 0}, "on_each_pair's_order": {"agree": 3, "disagree": 0}, "mean_difference": -0.0567, "mean_absolute_difference_as_percent_of_the_mean_size": 0.0, "mean_absolute_difference_in_changes_between_members_as_percent_of_their_mean_size": 4.0}}}, {"quantity": "shift from free Si(OEt)4's C bonded to 2 H, O and C, in eV", "methods_and_checks": ["Plane-wave PAW DFT in VASP 6.6.1, as the difference of total energies with and without a core hole, corrected on a surface for the hole's periodic images. Each functional takes the same structure, which r²SCAN+rVV10 in our DFT code relaxed, mostly from a learned potential's proposal. Each element's binding energies are tied to one measured line, so the functionals' agreement on their size shows little, and it's their changes between members that test them. The runs have a frozen core, and on our test molecules r²SCAN's 2p shifts of Al, Si, P and S were on average 6 to 7% larger than all-electron PySCF's, by up to 0.6 eV, and some metals' were off by as large a share or more. A small shift whose initial- and final-state parts nearly cancel can be off by a larger one. A member with unlike atoms of an element gives the sort that its note names. Unless the quantity names an element, that atom can be of another element from one member to the next, as the one that binds comes first. Outside metals each face has its own zero, its vacuum level, so a change of binding energy between faces includes that of their potentials, and spectra wouldn't show it as it stands. Members can differ in their site and coverage, and their own records have the known errors."], "members": [{"member": "bare monoclinic HfO₂(-111)", "note": "1s of C in Si(OEt)4, bonded to 2 H, O and C; counted from free Si(OEt)4's C bonded to 2 H, O and C; its sort is unchecked against measurements", "r²SCAN": -0.16, "HSE06": -0.14, "PBEsol": -0.2}, {"member": "fluorinated monoclinic HfO₂(-111), with 18.3 F per nm²", "note": "1s of C in Si(OEt)4, bonded to 2 H, O and C; the mean of 1 at 0.88 and 3 at 1.49 in r²SCAN; counted from free Si(OEt)4's C bonded to 2 H, O and C; its sort is unchecked against measurements", "r²SCAN": 1.34, "HSE06": 1.41, "PBEsol": 1.24}, {"member": "hydroxylated monoclinic HfO₂(-111), with 2.3 terminal OH and 2.3 bridging OH per nm²", "note": "1s of C in Si(OEt)4, bonded to 2 H, O and C; counted from free Si(OEt)4's C bonded to 2 H, O and C; its sort is unchecked against measurements", "r²SCAN": -0.66, "HSE06": -0.66, "PBEsol": -0.68}], "agreement": {"margin": 0.1, "all methods": {"on_each_member's_sign": {"agree": 3, "disagree": 0}, "on_each_pair's_order": {"agree": 3, "disagree": 0}}, "HSE06 against r²SCAN": {"on_each_member's_sign": {"agree": 3, "disagree": 0}, "on_each_pair's_order": {"agree": 3, "disagree": 0}, "mean_difference": 0.03, "mean_absolute_difference_as_percent_of_the_mean_size": 4.2, "mean_absolute_difference_in_changes_between_members_as_percent_of_their_mean_size": 3.5}, "PBEsol against r²SCAN": {"on_each_member's_sign": {"agree": 3, "disagree": 0}, "on_each_pair's_order": {"agree": 3, "disagree": 0}, "mean_difference": -0.0533, "mean_absolute_difference_as_percent_of_the_mean_size": 7.4, "mean_absolute_difference_in_changes_between_members_as_percent_of_their_mean_size": 4.0}}}, {"quantity": "shift from free Si(OEt)4's C bonded to 3 H and C, in eV", "methods_and_checks": ["Plane-wave PAW DFT in VASP 6.6.1, as the difference of total energies with and without a core hole, corrected on a surface for the hole's periodic images. Each functional takes the same structure, which r²SCAN+rVV10 in our DFT code relaxed, mostly from a learned potential's proposal. Each element's binding energies are tied to one measured line, so the functionals' agreement on their size shows little, and it's their changes between members that test them. The runs have a frozen core, and on our test molecules r²SCAN's 2p shifts of Al, Si, P and S were on average 6 to 7% larger than all-electron PySCF's, by up to 0.6 eV, and some metals' were off by as large a share or more. A small shift whose initial- and final-state parts nearly cancel can be off by a larger one. A member with unlike atoms of an element gives the sort that its note names. Unless the quantity names an element, that atom can be of another element from one member to the next, as the one that binds comes first. Outside metals each face has its own zero, its vacuum level, so a change of binding energy between faces includes that of their potentials, and spectra wouldn't show it as it stands. Members can differ in their site and coverage, and their own records have the known errors."], "members": [{"member": "bare monoclinic HfO₂(-111)", "note": "1s of C in Si(OEt)4, bonded to 3 H and C; counted from free Si(OEt)4's C bonded to 3 H and C; its sort is unchecked against measurements", "r²SCAN": 0.01, "HSE06": 0.03, "PBEsol": -0.04}, {"member": "fluorinated monoclinic HfO₂(-111), with 18.3 F per nm²", "note": "1s of C in Si(OEt)4, bonded to 3 H and C; the mean of 1 at 0.64 and 3 at 1.51 in r²SCAN; counted from free Si(OEt)4's C bonded to 3 H and C; its sort is unchecked against measurements", "r²SCAN": 1.29, "HSE06": 1.33, "PBEsol": 1.23}, {"member": "hydroxylated monoclinic HfO₂(-111), with 2.3 terminal OH and 2.3 bridging OH per nm²", "note": "1s of C in Si(OEt)4, bonded to 3 H and C; counted from free Si(OEt)4's C bonded to 3 H and C; its sort is unchecked against measurements", "r²SCAN": -0.7, "HSE06": -0.69, "PBEsol": -0.75}], "agreement": {"margin": 0.1, "all methods": {"on_each_member's_sign": {"agree": 2, "disagree": 0, "too_close_to_tell": 1}, "on_each_pair's_order": {"agree": 3, "disagree": 0}}, "HSE06 against r²SCAN": {"on_each_member's_sign": {"agree": 2, "disagree": 0, "too_close_to_tell": 1}, "on_each_pair's_order": {"agree": 3, "disagree": 0}, "mean_difference": 0.0233, "mean_absolute_difference_as_percent_of_the_mean_size": 3.5, "mean_absolute_difference_in_changes_between_members_as_percent_of_their_mean_size": 1.5}, "PBEsol against r²SCAN": {"on_each_member's_sign": {"agree": 2, "disagree": 0, "too_close_to_tell": 1}, "on_each_pair's_order": {"agree": 3, "disagree": 0}, "mean_difference": -0.0533, "mean_absolute_difference_as_percent_of_the_mean_size": 8.0, "mean_absolute_difference_in_changes_between_members_as_percent_of_their_mean_size": 0.5}}}, {"quantity": "shift from the substrate's own line, of a surface atom that the species has changed, in eV", "methods_and_checks": ["Plane-wave PAW DFT in VASP 6.6.1, as the difference of total energies with and without a core hole, corrected on a surface for the hole's periodic images. Each functional takes the same structure, which r²SCAN+rVV10 in our DFT code relaxed, mostly from a learned potential's proposal. Each element's binding energies are tied to one measured line, so the functionals' agreement on their size shows little, and it's their changes between members that test them. The runs have a frozen core, and on our test molecules r²SCAN's 2p shifts of Al, Si, P and S were on average 6 to 7% larger than all-electron PySCF's, by up to 0.6 eV, and some metals' were off by as large a share or more. A small shift whose initial- and final-state parts nearly cancel can be off by a larger one. A member with unlike atoms of an element gives the sort that its note names. Unless the quantity names an element, that atom can be of another element from one member to the next, as the one that binds comes first. Outside metals each face has its own zero, its vacuum level, so a change of binding energy between faces includes that of their potentials, and spectra wouldn't show it as it stands. Members can differ in their site and coverage, and their own records have the known errors."], "members": [{"member": "bare monoclinic HfO₂(-111)", "note": "4f7/2 of surface Hf bonded to 6 O, and to O of the species; the mean of 1 at -0.14 and 2 at 0.21 in r²SCAN; its sort is unchecked against measurements", "r²SCAN": 0.09, "HSE06": 0.12, "PBEsol": 0.08}, {"member": "fluorinated monoclinic HfO₂(-111), with 18.3 F per nm²", "note": "4f7/2 of surface Hf bonded to 4 F and O, and to 2 O of the species; its sort is unchecked against measurements", "r²SCAN": 0.85, "HSE06": 0.88, "PBEsol": 0.83}, {"member": "hydroxylated monoclinic HfO₂(-111), with 2.3 terminal OH and 2.3 bridging OH per nm²", "note": "4f7/2 of surface Hf bonded to 6 O, and to O of the species; its sort is unchecked against measurements", "r²SCAN": -0.01, "HSE06": 0.01, "PBEsol": -0.02}], "agreement": {"margin": 0.1, "all methods": {"on_each_member's_sign": {"agree": 1, "disagree": 0, "too_close_to_tell": 2}, "on_each_pair's_order": {"agree": 2, "disagree": 0, "too_close_to_tell": 1}}, "HSE06 against r²SCAN": {"on_each_member's_sign": {"agree": 1, "disagree": 0, "too_close_to_tell": 2}, "on_each_pair's_order": {"agree": 2, "disagree": 0, "too_close_to_tell": 1}, "mean_difference": 0.0267, "mean_absolute_difference_as_percent_of_the_mean_size": 8.4, "mean_absolute_difference_in_changes_between_members_as_percent_of_their_mean_size": 1.2}, "PBEsol against r²SCAN": {"on_each_member's_sign": {"agree": 1, "disagree": 0, "too_close_to_tell": 2}, "on_each_pair's_order": {"agree": 2, "disagree": 0, "too_close_to_tell": 1}, "mean_difference": -0.0133, "mean_absolute_difference_as_percent_of_the_mean_size": 4.2, "mean_absolute_difference_in_changes_between_members_as_percent_of_their_mean_size": 1.2}}}]}